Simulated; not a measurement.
{"formula": "Rb3Na2Cl3F2", "space_group": "I4/mmm", "property": "relaxed structure and formation energy", "method": {"name": "r²SCAN+rVV10", "program": "dft"}, "notes": ["A learned potential took the relaxation's first steps, and DFT finished it. No distortion of lower symmetry was looked for, except any that an order of spins or orbitals brings, so the crystal may be unstable against one.", "The hull is built from a list of measured and predicted phases of these elements, in the same method. Most of those were relaxed by a learned potential and then loosely by DFT, which in a few left the potential's cell as it was.", "A label such as Rb1 counts that element's sites, in the structure's order.", "The formation energy is relative to bcc Rb, bcc Na, Cl₂ molecules and F₂ molecules.", "Our list of phases has no other structure of this formula, so none was compared.", "The gap of a halide in r²SCAN+rVV10 is typically 25 to 35% too narrow, by our tests."], "structure": {"cell": {"a": 4.493, "c": 25.388}, "sites": [["Rb", "2a", 0, 0, 0], ["Rb", "4e", 0, 0, 0.3659], ["Na", "4e", 0, 0, 0.2316], ["Cl", "2b", 0, 0, 0.5], ["Cl", "4e", 0, 0, 0.1259], ["F", "4d", 0, 0.5, 0.25]], "relaxed_in": "r²SCAN+rVV10", "before_relaxation": {"source": "a calculated one from the Alexandria database", "space_group": "I4/mmm", "cell": {"a": 4.571, "c": 26.353}, "sites": [["Rb", "2a", 0, 0, 0], ["Rb", "4e", 0, 0, 0.3662], ["Na", "4e", 0, 0, 0.2306], ["Cl", "2b", 0, 0, 0.5], ["Cl", "4e", 0, 0, 0.1245], ["F", "4d", 0, 0.5, 0.25]]}}, "values": {"formation_energy_eV_per_atom": -2.478, "energy_above_hull_meV_per_atom": 84, "cohesive_energy_eV_per_atom": 3.52, "band_gap_eV": 5.42, "gap_is_direct": true, "least_direct_gap_eV": 5.42, "density_g_per_cm3": 2.9, "volume_Å3_per_atom": 25.62, "magnetic_order": "none", "dimensions_of_bonding": 3, "is_polar": false, "nearest_neighbours_Å": {"Na–F": 2.29, "Na–Cl": 2.68, "Rb–Cl": 3.18}, "neighbours": {"Rb1": "6 Cl (4 at 3.18 and 2 at 3.20 Å) [RbCl₆ octahedron]", "Rb2": "5 Cl (4 at 3.18 and 1 at 3.40 Å) and 1 Na at 3.41 Å", "Na": "4 F at 2.29 Å and 1 Cl at 2.68 Å [NaF₄Cl square pyramid]", "Cl1": "6 Rb (4 at 3.18 and 2 at 3.40 Å)", "Cl2": "1 Na at 2.68 Å and 5 Rb (4 at 3.18 and 1 at 3.20 Å)", "F": "4 Na at 2.29 Å"}, "shortest_distances_of_other_pairs_Å": {"Na–Na": 3.31, "Rb–F": 3.7}, "lowest_mixture_of_other_formulas": [{"formula": "RbCl", "space_group": "Pm-3m", "share_of_atoms": 0.6, "formation_energy_eV_per_atom": -2.282, "structure_is_from": "the Materials Project"}, {"formula": "NaF", "space_group": "Fm-3m", "share_of_atoms": 0.4, "formation_energy_eV_per_atom": -2.981, "structure_is_from": "the Materials Project"}], "energy_above_that_mixture_meV_per_atom": 84}, "notes_on_the_results": {"notes": ["Through its 1 Cl and 4 F, Na shares edges with 4 Na, and corners with 4 Na (Na–F–Na 156°). That count leaves out Rb.", "The RbCl in the mixture lies 5 meV per atom below its usual form, which is in space group Fm-3m (COD 9009736).", "No moments survive from a start with parallel spins.", "The band gap is direct, at Γ. The valence bands are as high at the zone-boundary point k = (0, 0, 1), to within 0.01 eV. Here k is in the reciprocal axes of the conventional cell."], "on_the_method": {"known_error": "On compounds with a large volume per atom in our tests, it missed measured formation enthalpies by 0.06 eV per atom and volumes by 1.7% on average. Its competing phases and elements may have used any of our builds. Put on one zero, their energies agreed within 0.13 meV per atom in nine of ten, but about one magnetic run in fifty ended in another state."}}, "run_times": {"relaxation_and_ground_state": ["The learned potential PET-MAD, first guess at the structure, which DFT may not use (10 atoms): 18 s on 4 vCPUs (AMD EPYC).", "r²SCAN+rVV10 single point, 2 runs (10 atoms): 9 s (144 k-points) and 12 s (49 k-points, spin-polarised) on 4 vCPUs (Intel Xeon).", "r²SCAN+rVV10 relaxation (10 atoms, 49 k-points, 5 steps): 12 s on 4 vCPUs (Intel Xeon).", "r²SCAN+rVV10 single point with band energies, 2 runs (10 atoms, 49 k-points): 9 s (bands at 12 k-points) and 12 s (bands at 49 k-points) on 4 vCPUs (Intel Xeon).", "Together these used 4.8 vCPU-minutes."]}}